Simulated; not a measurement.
{"formula": "As2SeS2", "space_group": "P2_1/c", "property": "relaxed structure and formation energy", "method": {"name": "r²SCAN+rVV10", "program": "dft", "known_error": "On layered crystals in our tests, it missed measured formation enthalpies by 0.08 eV per atom and volumes by 1.9% on average. Its competing phases and elements may have used one too. Put on one zero, their energies agreed within 0.13 meV per atom in nine of ten, but about one magnetic run in fifty ended in another state."}, "notes": ["The hull is built from a list of measured and predicted phases of these elements, in the same method. Most of those were relaxed by a learned potential and then loosely by DFT, which in a few left the potential's cell as it was.", "A label such as As1 counts that element's sites, in the structure's order.", "The formation energy is relative to grey As, trigonal Se and orthorhombic S₈.", "The gap in r²SCAN+rVV10 is typically 20 to 30% too narrow, by our tests."], "caution": "Some of these results are doubtful; see the notes after them.", "structure": {"cell": {"a": 4.483, "b": 9.459, "c": 11.922, "beta": 107.48}, "sites": [["As", "4e", 0.053, 0.1288, 0.2786], ["As", "4e", 0.288, 0.673, 0.9832], ["Se", "4e", 0.1803, 0.0825, 0.6633], ["S", "4e", 0.0603, 0.7044, 0.5987], ["S", "4e", 0.3688, 0.6313, 0.3831]], "relaxed_in": "r²SCAN+rVV10", "before_relaxation": {"source": "a calculated one from the Materials Project", "space_group": "P2_1/c", "cell": {"a": 4.308, "b": 10.449, "c": 12.191, "beta": 103.95}, "sites": [["As", "4e", 0.1678, 0.1942, 0.2462], ["As", "4e", 0.2512, 0.6816, 0.9969], ["Se", "4e", 0.2026, 0.0977, 0.6532], ["S", "4e", 0.0263, 0.6967, 0.6182], ["S", "4e", 0.2698, 0.6354, 0.3961]]}}, "values": {"formation_energy_eV_per_atom": -0.15, "energy_above_hull_meV_per_atom": 20, "cohesive_energy_eV_per_atom": 3.15, "band_gap_eV": 1.23, "gap_is_direct": false, "least_direct_gap_eV": 1.38, "density_g_per_cm3": 4.04, "volume_Å3_per_atom": 24.11, "magnetic_order": "none", "dimensions_of_bonding": 2, "is_polar": false, "nearest_neighbours_Å": {"As–S": 2.26, "As–Se": 2.45}, "neighbours": {"As1": "2 S at 2.26 and 2.31 Å and 1 Se at 2.45 Å [AsS₂Se trigonal pyramid]", "As2": "2 S at 2.26 and 2.29 Å and 1 Se at 2.45 Å [AsS₂Se trigonal pyramid]", "Se": "2 As at 2.45 Å (98° apart)", "S1": "2 As at 2.26 and 2.31 Å (105° apart)", "S2": "2 As at 2.26 and 2.29 Å (103° apart)"}, "lowest_mixture_of_other_formulas": [{"formula": "As2S3", "space_group": "P2_1/c", "share_of_atoms": 0.5, "formation_energy_eV_per_atom": -0.172, "structure_is_from": "the Materials Project"}, {"formula": "As2Se2S", "space_group": "P1", "share_of_atoms": 0.5, "formation_energy_eV_per_atom": -0.152, "structure_is_from": "our own calculations"}], "energy_above_that_mixture_meV_per_atom": 12}, "measured": ["Measured on As40S40Se20 (amorphous): optical gap 2.1 eV.", "Measured on As2S2Se (amorphous): optical gap 1.79 eV (298 K, glass; edge at 15% transmission, 0.178 cm thick (absorption about 8 cm-1), optical transmission)."], "notes_on_the_results": {"notes": ["DFT reaches this structure both by itself and after a learned potential has taken the relaxation's first steps. No distortion of lower symmetry was looked for, except any that an order of spins or orbitals brings, so the crystal may be unstable against one.", "The crystal's relaxation moved far from the starting structure.", "Through its 1 Se and 2 S, each As shares corners with 3 As (As–S/Se–As 98 to 105°).", "The strongest bonds, judged by their lengths, form layers, and the shortest contact between those is S–S at 3.45 Å.", "The crystal lies 20 meV per atom above another structure of this formula, one from our own calculations in space group P2_1/c too but with its atoms arranged differently. That structure has a formation energy of −0.170 eV per atom and 24.3 Å³ per atom, and is listed with 20 atoms in its primitive cell. On its own mesh of k-points, that structure's gap is 1.9 eV in r²SCAN+rVV10.", "No moments survive from a start with parallel spins.", "The band gap is indirect, from the zone-boundary point k = (0.5, 0, 0) to Γ. The least direct gap lies at Γ. Here k is in the reciprocal axes of the conventional cell."]}, "run_times": {"relaxation_and_ground_state": ["The learned potential PET-MAD, first guess at the structure, which DFT may not use (20 atoms): 11 s on 4 vCPUs (AMD EPYC).", "r²SCAN+rVV10 single point, 2 runs (20 atoms, 20 k-points, spin-polarised): 13 s each on 16 vCPUs (AMD EPYC).", "r²SCAN+rVV10 relaxation, 4 runs (20 atoms): from 12 s (16 k-points, 6 steps) to 26 s (20 k-points, 13 steps) on 16 vCPUs (AMD EPYC), summing to 72 s.", "r²SCAN+rVV10 single point with band energies, 2 runs (20 atoms, 20 k-points): 9 s (bands at 19 k-points) and 12 s (bands at 63 k-points) on 16 vCPUs (AMD EPYC).", "Together these used 32 vCPU-minutes."]}}